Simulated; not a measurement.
{"material": "amorphous SiO₂/largely crystalline HfO₂ with an oxide layer of 75% Ta and 25% In", "family": "dipole layers between amorphous silica and largely crystalline hafnia", "design": {"dopant": "In", "codopant": "Ta", "share": 75}, "added_cations_1e14_per_cm2": {"In": 1.81, "Ta": 5.44}, "method": "Learned potentials made this structure. NEP89 quenched the two films, and PET-MAD relaxed them, and then, with every mass set to 25 u, melted the middle of the stack at 5000 K, held it at 3200 K for 4.5 ps, cooled it to 1400 K in 9 ps and then to 100 K, and relaxed it. r²SCAN at 500 eV (PAW, Γ point, dipole correction) then relaxed it for up to 12 steps, towards 0.12 eV/Å. Atoms tagged 0 stayed where the potentials put them, and those tagged 2 moved as one body. The undoped stacks' and crystalline oxides' values were calculated beforehand in the DFT code, with the same PAW files. A threshold shift is the vacuum step of a blank, which is the same stack with a layer of HfO₂, less this stack's.", "check_against_measurements": "This method missed its check: for six elements, differences between mean shifts were 0.32 V off, where 0.25 was allowed and predicting no change gives 0.44. That supports a large change's direction, and not its size. The other quantities are unchecked. No measured shift was compared for In.", "limits": "There is no silicon channel, gate metal or fixed charge, and the layer was put at the interface by hand. The potentials have no explicit long-range electrostatics. PET-MAD's energies favour large dipoles more than r²SCAN's do, so it probably exaggerates differences between layers. The slab's free faces can set its gap. The melt's height is fixed by an assumed volume for each oxide, which the added thickness mostly repeats.", "note": "This is one small glass. Its step scatters from glass to glass by 0.6 to 1.2 V, depending on the layer, so only the mean of many is a prediction. A state's shares are as the DFT code divides it among the atoms, and another division would give other shares.", "zero_of_the_shifts": "The blank only adds HfO₂ to HfO₂, which should shift nothing, yet its vacuum step lies 0.26 ± 0.05 V from that of the stack with no layer, for an unknown cause. So the zero of these shifts is unsure by about that much, and those from the blank were mostly more negative than the measured ones. This layer's mean shift is negative from the blank and positive from the stack with no layer, so the calculation doesn't show which way it moves a threshold.", "threshold_shift_of_all_cells_V": {"mean": -0.148, "standard_error": 0.063, "cells": 125, "mean_from_the_stack_with_no_layer": 0.108}, "r2SCAN": {"vacuum_step_hafnia_less_silica_eV": -1.443, "slab_gap_eV": 3.467, "highest_filled_state_shares": {"Si": 0.0, "O": 0.94, "Hf": 0.06, "In": 0.0, "Ta": 0.0}, "lowest_empty_state_shares": {"Si": 0.02, "O": 0.41, "Hf": 0.01, "In": 0.27, "Ta": 0.28}, "threshold_shift_V": -0.173, "largest_force_left_eV_per_angstrom": 0.096, "dopants": {"In": {"effective_coordination_number": 4.14, "oxygen_bond_angstrom": 2.103, "share_of_its_oxygens_on_Si": 0.33, "share_of_its_oxygens_on_Hf": 0.44}, "Ta": {"effective_coordination_number": 4.94, "oxygen_bond_angstrom": 1.929, "share_of_its_oxygens_on_Si": 0.3, "share_of_its_oxygens_on_Hf": 0.39}}, "Si_O_Si_bridges": 43, "oxygens_on_one_Si": 10, "O_O_bonds": 0}, "structure_from_the_learned_potentials": {"cell_angstrom": [10.5, 10.5, 30.0], "elements": "Si O Si O O O O O O Si O O O O Si Si O Si O Si O O O O Si O Si Si O O Si O O Si Si Si O O O Si O Si O O O Si Si Si Si O O O O O O O O O O O Si Si O O Si O O Si O O O O Hf O O O O O O O O O O O Hf Hf Hf O Hf O O O O O Hf Hf O O Hf O Hf O O O Hf O O O O Hf Hf O O Hf O O O O Hf Hf O O Hf Hf O O Hf O O Hf O O O Hf Hf O O O Hf O Hf O Hf O O O In In O O Ta Ta O O O O O O O O O O O O Ta O O Ta Ta Ta", "tags": "11101010110010101110000110000110000010011010110111100110111000100001110011112122211211121222111221212222121122212221211121121112211112211221222211111111111111111111111111", "positions_angstrom": [[4.129, 9.898, 11.711], [9.882, 1.269, 10.369], [7.688, 9.139, 15.605], [9.895, 1.526, 6.387], [7.742, 1.384, 12.252], [2.95, 8.216, 5.664], [7.964, 9.553, 17.141], [3.954, 6.67, 9.089], [9.58, 3.247, 11.967], [9.509, 4.211, 13.25], [7.539, 0.433, 5.618], [5.524, 9.154, 5.59], [9.946, 1.334, 16.143], [8.316, 4.594, 8.03], [6.8, 8.827, 10.974], [4.426, 3.384, 8.912], [2.902, 3.498, 12.653], [7.291, 4.288, 9.265], [1.805, 2.137, 10.748], [0.412, 2.685, 6.93], [1.203, 8.597, 7.576], [1.874, 0.763, 8.554], [1.94, 2.366, 6.513], [7.338, 5.483, 10.381], [8.269, 6.19, 11.511], [10.326, 4.081, 6.365], [7.068, 9.426, 6.06], [8.041, 10.284, 8.659], [0.317, 2.795, 8.558], [3.69, 9.215, 10.307], [2.133, 4.349, 13.828], [9.375, 7.399, 7.61], [2.1, 6.208, 7.159], [9.219, 7.242, 5.992], [4.06, 9.236, 6.319], [2.875, 1.327, 7.364], [0.557, 4.628, 13.527], [3.12, 4.274, 8.584], [8.546, 5.795, 5.667], [8.688, 2.154, 11.175], [5.939, 8.032, 9.868], [1.636, 7.568, 6.386], [7.721, 7.723, 11.724], [5.764, 4.244, 8.559], [7.73, 2.957, 10.101], [3.208, 2.432, 11.474], [8.265, 1.59, 6.495], [4.452, 8.191, 9.28], [0.652, 6.927, 10.733], [4.356, 3.042, 10.496], [7.657, 9.964, 10.186], [0.289, 7.352, 5.46], [3.415, 0.221, 6.32], [9.791, 6.132, 10.994], [8.954, 3.423, 14.551], [9.588, 9.929, 8.324], [7.709, 4.521, 16.888], [3.879, 0.992, 11.912], [5.744, 9.626, 11.955], [7.849, 1.303, 8.074], [10.303, 8.498, 8.373], [2.657, 5.803, 8.633], [1.533, 5.987, 9.767], [7.112, 9.356, 7.692], [8.732, 4.411, 6.486], [4.313, 8.902, 7.87], [8.168, 8.371, 5.458], [0.811, 1.642, 9.576], [3.293, 9.121, 12.826], [0.162, 8.239, 9.919], [4.19, 2.051, 8.01], [7.878, 3.098, 5.994], [4.447, 9.901, 19.165], [6.463, 6.155, 18.758], [9.513, 0.706, 18.91], [0.104, 4.176, 16.647], [0.771, 4.222, 24.541], [3.984, 3.095, 20.0], [4.272, 4.222, 24.541], [0.772, 9.471, 24.541], [9.524, 1.813, 22.532], [4.358, 0.727, 20.873], [3.625, 0.29, 17.161], [7.772, 9.47, 24.54], [7.754, 10.132, 18.989], [4.388, 4.8, 18.701], [5.765, 7.173, 20.397], [4.273, 9.47, 24.541], [2.646, 6.862, 20.29], [6.023, 9.788, 22.721], [6.02, 1.815, 22.532], [9.523, 9.787, 22.72], [5.267, 9.041, 17.321], [5.982, 0.805, 18.881], [0.657, 4.24, 18.555], [2.521, 8.32, 24.112], [4.269, 7.03, 24.479], [0.854, 5.847, 20.963], [9.523, 3.071, 24.114], [9.243, 3.169, 18.555], [4.273, 5.655, 23.011], [7.774, 4.221, 24.542], [7.775, 7.029, 24.482], [4.274, 1.781, 24.488], [9.747, 7.004, 20.428], [2.522, 4.54, 22.723], [1.09, 8.051, 19.841], [9.678, 5.712, 18.892], [9.523, 4.535, 22.719], [6.023, 3.07, 24.115], [9.523, 8.32, 24.112], [9.171, 8.798, 19.756], [0.772, 7.029, 24.485], [4.274, 0.408, 23.016], [2.516, 7.066, 22.528], [4.355, 5.658, 20.865], [0.773, 1.78, 24.487], [5.016, 5.183, 16.723], [7.85, 4.682, 19.116], [0.519, 9.862, 19.263], [2.524, 1.818, 22.533], [7.743, 0.751, 20.85], [9.433, 2.05, 20.421], [2.522, 3.072, 24.116], [0.622, 0.616, 20.935], [6.331, 8.917, 19.748], [2.464, 1.825, 20.385], [6.024, 4.538, 22.723], [6.023, 7.064, 22.529], [5.941, 2.165, 20.358], [7.822, 6.112, 20.824], [0.783, 3.063, 20.258], [7.778, 3.306, 20.656], [7.774, 0.405, 23.014], [0.772, 5.657, 23.012], [6.436, 10.077, 14.983], [1.857, 2.463, 17.882], [7.772, 1.779, 24.483], [0.774, 0.408, 23.015], [0.979, 8.554, 14.609], [7.775, 5.655, 23.012], [9.526, 7.063, 22.53], [6.022, 8.32, 24.111], [2.524, 9.792, 22.724], [6.001, 3.324, 14.502], [1.442, 7.32, 12.082], [5.812, 7.05, 16.942], [6.371, 1.406, 13.763], [2.463, 0.076, 19.322], [2.377, 5.208, 18.846], [9.119, 3.031, 16.402], [2.351, 7.746, 13.733], [9.04, 9.558, 14.808], [6.112, 3.589, 18.799], [3.671, 8.339, 15.171], [8.42, 5.402, 12.932], [7.151, 7.627, 15.528], [7.332, 2.057, 16.516], [0.538, 9.431, 17.284], [1.802, 0.622, 15.286], [2.726, 5.87, 14.03], [3.991, 8.434, 20.592], [2.368, 3.434, 15.155], [4.39, 2.832, 17.014], [6.09, 3.496, 16.326], [4.424, 1.043, 14.772], [4.174, 6.9, 18.733], [4.533, 9.9, 15.74], [0.208, 10.139, 15.649], [2.791, 2.003, 16.336]]}, "structure_after_r2SCAN": {"cell_angstrom": [10.5, 10.5, 30.0], "elements": "Si O Si O O O O O O Si O O O O Si Si O Si O Si O O O O Si O Si Si O O Si O O Si Si Si O O O Si O Si O O O Si Si Si Si O O O O O O O O O O O Si Si O O Si O O Si O O O O Hf O O O O O O O O O O O Hf Hf Hf O Hf O O O O O Hf Hf O O Hf O Hf O O O Hf O O O O Hf Hf O O Hf O O O O Hf Hf O O Hf Hf O O Hf O O Hf O O O Hf Hf O O O Hf O Hf O Hf O O O In In O O Ta Ta O O O O O O O O O O O O Ta O O Ta Ta Ta", "tags": "11101010110010101110000110000110000010011010110111100110111000100001110011112122211211121222111221212222121122212221211121121112211112211221222211111111111111111111111111", "positions_angstrom": [[4.136, 9.847, 11.719], [9.902, 1.223, 10.327], [7.864, 8.866, 15.409], [9.895, 1.526, 6.387], [7.846, 1.32, 12.201], [2.95, 8.216, 5.664], [8.189, 9.259, 16.944], [3.954, 6.67, 9.089], [9.625, 3.26, 11.838], [9.568, 4.138, 13.179], [7.539, 0.433, 5.618], [5.524, 9.154, 5.59], [9.984, 1.08, 16.001], [8.316, 4.594, 8.03], [6.817, 8.792, 10.967], [4.426, 3.384, 8.912], [2.955, 3.426, 12.605], [7.293, 4.271, 9.262], [1.814, 2.116, 10.73], [0.412, 2.685, 6.93], [1.203, 8.597, 7.576], [1.874, 0.763, 8.554], [1.94, 2.366, 6.513], [7.349, 5.443, 10.402], [8.281, 6.153, 11.528], [10.326, 4.081, 6.365], [7.068, 9.426, 6.06], [8.041, 10.284, 8.659], [0.317, 2.795, 8.558], [3.696, 9.175, 10.315], [2.187, 4.202, 13.804], [9.375, 7.399, 7.61], [2.1, 6.208, 7.159], [9.219, 7.242, 5.992], [4.06, 9.236, 6.319], [2.875, 1.327, 7.364], [0.618, 4.513, 13.503], [3.12, 4.274, 8.584], [8.546, 5.795, 5.667], [8.724, 2.13, 11.111], [5.95, 8.014, 9.858], [1.636, 7.568, 6.386], [7.704, 7.68, 11.745], [5.764, 4.244, 8.559], [7.722, 2.921, 10.07], [3.234, 2.37, 11.432], [8.265, 1.59, 6.495], [4.463, 8.181, 9.273], [0.659, 6.908, 10.71], [4.384, 3.0, 10.479], [7.677, 9.924, 10.18], [0.289, 7.352, 5.46], [3.415, 0.221, 6.32], [9.793, 6.139, 10.991], [9.021, 3.243, 14.409], [9.588, 9.929, 8.324], [7.804, 4.255, 16.731], [3.873, 0.932, 11.873], [5.764, 9.612, 11.945], [7.849, 1.303, 8.074], [10.303, 8.498, 8.373], [2.657, 5.803, 8.633], [1.507, 5.955, 9.734], [7.112, 9.356, 7.692], [8.732, 4.411, 6.486], [4.313, 8.902, 7.87], [8.168, 8.371, 5.458], [0.82, 1.634, 9.559], [3.335, 9.064, 12.851], [0.181, 8.237, 9.917], [4.19, 2.051, 8.01], [7.878, 3.098, 5.994], [4.587, 9.62, 19.019], [6.659, 5.94, 18.556], [9.643, 0.417, 18.739], [0.22, 3.898, 16.466], [0.92, 3.919, 24.354], [4.113, 2.787, 19.831], [4.421, 3.919, 24.354], [0.921, 9.168, 24.354], [9.673, 1.51, 22.344], [4.516, 0.428, 20.689], [3.722, -0.013, 16.966], [7.921, 9.167, 24.353], [7.896, 9.828, 18.804], [4.49, 4.502, 18.528], [5.913, 6.885, 20.212], [4.422, 9.168, 24.354], [2.78, 6.57, 20.108], [6.172, 9.485, 22.534], [6.17, 1.512, 22.345], [9.672, 9.485, 22.533], [5.48, 8.795, 17.19], [6.14, 0.53, 18.687], [0.781, 3.945, 18.369], [2.67, 8.017, 23.925], [4.418, 6.728, 24.292], [0.996, 5.55, 20.778], [9.672, 2.768, 23.927], [9.356, 2.878, 18.368], [4.422, 5.353, 22.824], [7.923, 3.918, 24.355], [7.924, 6.726, 24.294], [4.423, 1.478, 24.301], [9.895, 6.708, 20.243], [2.671, 4.237, 22.536], [1.225, 7.744, 19.637], [9.817, 5.411, 18.719], [9.672, 4.232, 22.532], [6.172, 2.768, 23.928], [9.672, 8.017, 23.925], [9.313, 8.501, 19.572], [0.921, 6.726, 24.298], [4.423, 0.106, 22.828], [2.666, 6.763, 22.34], [4.502, 5.362, 20.673], [0.922, 1.477, 24.3], [5.123, 4.94, 16.566], [7.974, 4.41, 18.939], [0.656, 9.57, 19.1], [2.673, 1.515, 22.346], [7.887, 0.449, 20.663], [9.562, 1.758, 20.243], [2.671, 2.77, 23.929], [0.764, 0.325, 20.753], [6.471, 8.65, 19.623], [2.591, 1.536, 20.198], [6.173, 4.235, 22.536], [6.172, 6.761, 22.342], [6.083, 1.873, 20.174], [7.966, 5.809, 20.646], [0.91, 2.766, 20.072], [7.914, 3.013, 20.478], [7.923, 0.103, 22.827], [0.921, 5.355, 22.824], [6.617, 9.838, 14.834], [1.982, 2.15, 17.715], [7.921, 1.476, 24.296], [0.923, 0.105, 22.828], [1.135, 8.264, 14.627], [7.924, 5.352, 22.825], [9.675, 6.76, 22.342], [6.171, 8.018, 23.924], [2.672, 9.489, 22.537], [6.031, 3.167, 14.313], [1.52, 7.232, 12.034], [5.958, 6.786, 16.749], [6.488, 1.213, 13.692], [2.608, -0.22, 19.164], [2.496, 4.911, 18.672], [9.204, 2.795, 16.244], [2.48, 7.555, 13.675], [9.198, 9.278, 14.575], [6.231, 3.331, 18.644], [3.925, 8.023, 15.05], [8.482, 5.35, 12.938], [7.294, 7.367, 15.33], [7.389, 1.801, 16.235], [0.708, 9.24, 17.128], [1.852, 0.43, 15.07], [2.826, 5.691, 14.002], [4.129, 8.134, 20.411], [2.452, 3.218, 15.074], [4.493, 2.586, 16.883], [6.161, 3.258, 16.132], [4.563, 0.801, 14.688], [4.312, 6.606, 18.552], [4.737, 9.613, 15.608], [0.3, 9.924, 15.5], [2.92, 1.715, 16.157]]}, "run_times": ["melt and quench of 2 cells with the learned potential PET-MAD, 64 runs (170 atoms): 2,376 to 5,275 s each on 4 vCPUs (AMD EPYC, Intel Xeon).", "r²SCAN relaxation, 128 runs (170 atoms): 103 to 959 s each on 16 vCPUs (AMD EPYC, Intel Xeon).", "HSE06 single point, 4 runs (170 atoms): 453 to 756 s each on 16 vCPUs (AMD EPYC, Intel Xeon)."]}